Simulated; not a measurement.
{"step": "Pt(CH3)3(Cp)* → Pt(CH3)2(Cp)* + CH3*", "covered_by": "Si*, 25 in the cell, or 15.8 a nm²", "abbreviations": {"Cp": "cyclopentadienyl, C5H5"}, "face": "PtSi(011)", "about": "Part of a network of reactions for the thermal atomic layer deposition of PtSi on itself. The slab was cut from the crystal at rev-vdW-DF2's lattice (a = 5.657, b = 3.626, c = 5.967 Å), and is 8.2 Å thick, with its lowest 50% of atoms held and Si outermost. In rev-vdW-DF2 it had the lowest surface energy of 37 endings of 9 low-index faces that aren't polar, each in its smallest cell, at chemical potentials midway between those of the film's equilibria with its two neighbouring solids. In rev-vdW-DF2's tests of this slab with Cl, CO and an adatom, a finer k-mesh than the energies' moved an energy of adsorption by up to 0.02 eV (1.4%), and more held layers by 0.11 eV (9.7%), where the percentages are of those energies' mean size.", "method": "Plane-wave PAW DFT in our DFT code. rev-vdW-DF2 made the structures and vibrations, from starts that learned potentials proposed, and r²SCAN+rVV10, optB88-vdW and RPBE are single points on those structures. optB88-vdW is close kin to rev-vdW-DF2, so their agreement shows little. RPBE has no dispersion, so it binds large fragments too weakly, to the slab and to each other. A star marks what is adsorbed. Energies are electronic, with no zero-point energy unless they say so. PET-MAD ran with D3 dispersion. The slab is Pt48Si48, with its lowest 48 atoms held, in a cell of 1.58 nm² by 30 Å, with a dipole correction. Its k-mesh is 2×2 shifted for structures and 2×2 shifted for energies, which are extrapolated from a Gaussian smearing of 0.2 eV. Each energy had a search for lower electronic states. rev-vdW-DF2's also tested for a magnet, and the other methods have spin only where it found one. In a bond or a structure the slab's atoms are marked (s) and the layer's (l), and z is from the slab's highest atom under the layer alone. Atoms count as bonded within 1.22 times the sum of their covalent radii plus 0.1 Å, and hollows of different stacking aren't told apart. Wavenumbers are with the slab held still, so by the reduced mass the stretch of a bond to one of its atoms is too low, by up to about half where that atom is much the lighter. The layer is held still too, so the stretch of a heavy atom's bond to one of its light atoms can be several times too low. The layer serves as the surface. Its atoms stay near their places in the lowest arrangement found in which all touch the slab, and none of the slab's moves by over about 1.8 Å. Each energy is taken against that layer alone. Whatever the equation names is added to the whole layer. Whether such a layer would form, or last at a process's temperature, isn't tested here. Each reactant and product is at its lowest found, in a cell of its own with the whole layer. But Pt(CH3)3(Cp)* was sought by landing the free molecule, so a lower form may lie behind a barrier. A path may pass through such a form, and the values still count from the given one.", "the_layer_alone_in_rev-vdW-DF2": {"copies_by_their_bonds": {"Si to 1 Pt and 1 Si": 13, "Si to 1 Si": 7, "Si to 1 Pt and 2 Si": 2, "Si to 2 Pt and 1 Si": 2, "no bond to the slab": 1}, "contacts_of_bonding_length_between_copies": {"Si–Si": 39}, "it_rebuilds_the_face": "It moves atoms of the slab by up to about 0.8 Å."}, "search": "The learned potential PET-MAD began 18 scans and 40 guesses with the bonds half made, and refined the lowest. DFT tried 2 of its lowest paths, and a lower one may exist. Moves between sites are taken to be faster than the step.", "known_errors": ["Against 15 barriers of small molecules on Ru, Rh, Ir and NiAl, derived from measurements (three are those of functionals that match molecular beams, one of them RPBE), the mean absolute error was 0.41 eV (46% of the mean size) in rev-vdW-DF2, 0.50 (55%) in r²SCAN+rVV10, 0.35 (39%) in optB88-vdW and 0.16 (18%) in RPBE. On average rev-vdW-DF2 put the 7 from the gas 0.56 eV (77%) too low, the 5 splittings on the surface 0.29 eV (31%) too low and the 3 recombinations 0.28 eV (22%) too high. In rev-vdW-DF2, 29 differences between them of over 0.2 eV (0.87 on average) were 58% off, and 86% had the right sign. So rev-vdW-DF2 missed our pass mark (0.2 eV and 25%, with differences under 50% off and 85% right in sign). RPBE met it. Trends between faces are barely tested. No measured case had a halogen, a precursor or a large ligand, or was on Mo or a silicide.", "In all 26 whole reactions that were checked against tabulated enthalpies (of metal halides, carbonyls and RuO₄), all four methods put the way from the gaseous precursor to the film too far uphill, by a mean 1.6 to 1.9 eV a molecule (47% to 57% of the mean size). Their spread doesn't show this error, and how it's shared among the steps is unknown.", "That check is of clean faces. Among spectators only two values were checked, water's binding among O on Ru and CO's barrier to burning among O on Rh (with 0.44 of a layer, against the measured 0.5), and the mean absolute error was 0.18 eV (20% of the mean size) in rev-vdW-DF2, 0.33 (37%) in r²SCAN+rVV10, 0.18 (21%) in optB88-vdW and 0.27 (30%) in RPBE. These are too few for a pass.", "A lower arrangement may exist. A fragment that is no step's reactant has seldom had such a start.", "Of 161 random states and tops on covered faces, a search twice as long from another seed found one lower by over 0.1 eV for 29 (18%), by 1.12 eV at most, and only a higher one for 25. It found one for 1 of the 2 that had none.", "In 14 random cases with no spin in the narrower cells, VASP's r²SCAN+rVV10 gave the saddles' heights over their two ends within 0.008 eV of this program's on average (1.0% of their mean size), and 0.04 eV at worst."], "outcome": "The top is a saddle that was converged on DFT's forces, with a negative curvature along its mode. DFT relaxations from its two sides gave the structures before and after it. Those could stop at 0.05 eV/Å, so either may be a shelf and no true minimum.", "top_above_the_reactants_eV": {"covered": {"rev-vdW-DF2": 0.81, "r²SCAN+rVV10": 0.87, "optB88-vdW": 0.86, "RPBE": 0.6, "range": "0.27 eV, 34% of their mean size (0.06 eV without RPBE)"}, "clean": {"rev-vdW-DF2": 0.38, "r²SCAN+rVV10": 0.42, "optB88-vdW": 0.36, "RPBE": 0.52}}, "top_above_the_free_molecule_eV": {"covered": {"rev-vdW-DF2": 0.18, "r²SCAN+rVV10": 0.2, "optB88-vdW": 0.08, "RPBE": 1.0, "range": "0.92 eV, 252% of their mean size (0.12 eV without RPBE)", "signs": "agree"}, "clean": {"rev-vdW-DF2": -0.45, "r²SCAN+rVV10": -0.64, "optB88-vdW": -0.55, "RPBE": 0.64}}, "rise_of_the_top_from_the_clean_face_eV": {"rev-vdW-DF2": 0.63, "r²SCAN+rVV10": 0.84, "optB88-vdW": 0.63, "RPBE": 0.36, "range": "0.48 eV, 78% of their mean size (0.21 eV without RPBE)", "signs": "agree"}, "rates": {"about": "By transition-state theory, at kT/h over the highest in free energy of the top and the two sides, with no tunnelling, diffusion or count of equivalent paths. Where two fragments meet, a constant is per site, and is to be multiplied by both coverages. The adsorbate's atoms vibrate harmonically on a rigid slab, with imaginary modes and those under 50 cm⁻¹ raised to that, which understates the entropy of what is loosely bound. They leave out the layer's own vibrations and the entropy of its arrangements. The products apart have no energy here, so no rise to them is counted.", "°C": [200, 300, 400], "forward": {"rev-vdW-DF2_zero_point_change_to_the_top_eV": -0.06, "rev-vdW-DF2_prefactor_over_the_top_at_300_°C_per_s": "6.8e+12", "log10_rate_constant_per_s": {"rev-vdW-DF2": [4.7, 6.2, 7.2], "r²SCAN+rVV10": [4.1, 5.7, 6.8], "optB88-vdW": [4.3, 5.8, 6.9], "RPBE": [7.0, 8.0, 8.8], "range": [2.9, 2.3, 2.0], "range_without_RPBE": [0.6, 0.5, 0.4]}}, "from_the_gas": {"about": "Of an ideal gas that is trapped at every collision, and then either leaves or takes this step, on 15 sites a nm².", "collisions_per_site_and_s_at_10_Pa": [4600.0, 4200.0, 3900.0], "log10_chance_per_collision": {"rev-vdW-DF2": [-7.1, -6.7, -6.3], "r²SCAN+rVV10": [-7.3, -6.8, -6.4], "optB88-vdW": [-6.1, -5.8, -5.5], "RPBE": [-15.9, -13.9, -12.4], "range": [9.8, 8.1, 6.9], "range_without_RPBE": [1.2, 1.0, 0.9]}}}, "in_rev-vdW-DF2": {"apart": {"Pt(CH3)3(Cp)*": "no bond to the slab", "CH3*": "C to 1 Si"}, "along_the_path": {"before": {"eV_against_the_top_on_the_structures_mesh": -0.71, "parting_Pt1–C10_Å": 2.07, "bonded": "no bond to the slab"}, "top": {"eV_against_the_top_on_the_structures_mesh": 0.0, "parting_Pt1–C10_Å": 2.35, "bonded": "C to 1 Si"}, "after": {"eV_against_the_top_on_the_structures_mesh": -2.07, "parting_Pt1–C10_Å": 4.03, "bonded": "Pt to 1 Si; C to 1 Si"}}, "at_the_top": {"bonds_to_the_slab_Å": {"C10–Si(l)": [2.1]}, "own_bonds_Å": {"Pt1–C2": 2.08, "Pt1–C6": 2.08, "Pt1–C10": 2.35, "Pt1–C14": 2.37, "Pt1–C16": 2.39, "C14–C16": 1.44, "Pt1–C18": 2.33, "C16–C18": 1.41, "Pt1–C20": 2.24, "C18–C20": 1.44, "Pt1–C22": 2.3, "C14–C22": 1.42, "C20–C22": 1.44}, "bader_charge_e": -0.09, "bader_charges_e": {"Pt1": 0.47, "C2": -0.1, "C6": -0.09, "C10": -0.55, "C14": -0.08, "C16": -0.08, "C18": -0.07, "C20": -0.09, "C22": -0.07}, "work_function_eV": {"the_layer_alone": 4.58, "with_it": 3.58}, "wavenumbers_cm-1": "340i 16 23 41 44 44 67 78 101 115 148 162 209 234 248 252 257 270 294 527 534 553 557 756 776 788 796 807 811 814 827 845 848 880 889 891 950 979 999 1041 1043 1101 1203 1232 1245 1257 1320 1336 1344 1395 1403 1414 1418 1426 1427 2770 2926 2939 3012 3023 3029 3032 3054 3126 3133 3137 3146 3151 3161", "structure_Å": "Pt1 0.00 0.00 6.22; C2 1.93 0.00 5.45; H3 2.17 -0.97 4.98; H4 2.65 0.20 6.25; H5 1.98 0.79 4.69; C6 0.47 -1.88 6.96; H7 -0.47 -2.46 7.07; H8 1.15 -2.43 6.30; H9 0.94 -1.77 7.95; C10 -0.63 -1.14 4.26; H11 -1.59 -1.49 4.66; H12 -0.44 -0.06 4.09; H13 0.20 -1.85 4.26; C14 -1.23 2.02 6.02; H15 -1.44 2.48 5.06; C16 -2.07 1.07 6.71; H17 -3.03 0.71 6.36; C18 -1.43 0.70 7.92; H19 -1.81 0.00 8.66; C20 -0.16 1.39 7.98; H21 0.54 1.36 8.80; C22 -0.07 2.22 6.80; H23 0.76 2.88 6.55; Si(l) -1.07 -1.05 2.21"}}, "notes": ["Pt(CH3)3(Cp)* is bound differently on the clean face (C to 1 Si), so the two faces' values are of unlike states.", "Pt(CH3)3(Cp)* is taken as it lands from the gas, with no full bond from its Pt to the slab. A form with one may be much lower, and may be the one in which it lands on another face.", "In RPBE the reactant lies above the free molecule at this structure, so barriers and rates from that state mean little there."], "doubts": ["Some of these results are doubtful; see the notes after them."], "notes_on_the_results": {"doubts": ["CH3* moves distant atoms of the slab or the layer by up to 0.87 Å, so its energy may include a change of the face itself.", "The top moves an atom of the slab or the layer by 0.81 Å, so it doesn't simply lie on the face as that was cut."]}, "run_times": ["a search for a fragment's layers with the learned potential PET-MAD (124 atoms): 2,722 s on 16 vCPUs (AMD EPYC).", "anneals by molecular dynamics, and relaxations with a learned potential, and not DFT (121 atoms): 119 s on one shared H100.", "relaxations with a learned potential, and not DFT (121 atoms): 1 s on one shared H100.", "rev-vdW-DF2 relaxation of a slab in our DFT code, 5 runs (121 atoms): 138 to 306 s each on 16 vCPUs (AMD EPYC, Intel Xeon).", "rev-vdW-DF2 single point on a slab in our DFT code, with a search for lower electronic states, 4 runs (121 to 144 atoms): 53 to 769 s each on 16 vCPUs (AMD EPYC, Intel Xeon).", "a search for a fragment's poses with the learned potential PET-MAD (144 atoms): 1,720 s on 16 vCPUs (Intel Xeon).", "a search for a step's saddles with the learned potential PET-MAD (144 atoms): 2,972 s on 16 vCPUs (Intel Xeon).", "rev-vdW-DF2 search for a saddle and its ends in our DFT code, with the learned potential PET-MAD choosing the steps (144 atoms): 3,398 s on 16 vCPUs (Intel Xeon).", "r²SCAN+rVV10 single point on a slab in our DFT code, with a search for lower electronic states, 2 runs (121 to 144 atoms): 326 to 499 s each on 16 vCPUs (AMD EPYC, Intel Xeon).", "optB88-vdW single point on a slab in our DFT code, with a search for lower electronic states, 2 runs (121 to 144 atoms): 74 to 208 s each on 16 vCPUs (Intel Xeon).", "RPBE single point on a slab in our DFT code, with a search for lower electronic states, 2 runs (121 to 144 atoms): 65 to 87 s each on 16 vCPUs (AMD EPYC, Intel Xeon).", "rev-vdW-DF2 force constants of an adsorbate by finite differences in our DFT code, 4 runs (144 atoms): 1,247 to 2,105 s each on 16 vCPUs (Intel Xeon)."]}